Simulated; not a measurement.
{"reaction": "SiMe2(OMe)2 + HF → SiMeF(OMe)2 + CH4", "what": "Exchange of Me in dimethoxydimethylsilane with HF, in the gas", "ligands": {"Me": "methyl", "OMe": "methoxo"}, "about": "Each species is calculated as one uncharged molecule in vacuum, in its lowest form found, whatever its form in a real solid, liquid or vapour. Molecules are chosen to fill series, and some have never been made.", "series": ["Exchange of Me in SiMe2Z2 with HF, in the gas", "Exchange of Me in SiMe2(OMe)2 with a co-reactant, in the gas"], "method": {"program": "The DFT code, in Gaussian basis sets, with all electrons and scalar relativity (X2C).", "structures": "Shapes, conformers and spins were searched with the learned potential OrbMol-v2. The lowest few of each spin were then relaxed in PBE0-D3(BJ), which also gave the harmonic vibrations. That used x2c-TZVPPall on C and H, and the energies' basis on other atoms.", "energies": "Single points on those structures, each with a search for lower electronic states, in x2c-TZVPPall (quadruple zeta from K on) with added diffuse functions, and with no counterpoise correction. Open shells are unrestricted, and so is a singlet where that lowers it. Each species has the spin that is lowest in ωB97M-V, which is the main method. ωB97M(2) is a double hybrid.", "CCSD(T)": "On restricted Hartree–Fock orbitals, in x2c-TZVPPall, plus MP2's change on going to x2c-QZVPPall with added diffuse functions. Hf to Hg instead have cc-pwCVTZ-PP and cc-pwCVQZ-PP, with core potentials. The valence is correlated, with any shells just under it, and the rest is frozen. It isn't extrapolated to a complete basis.", "thermal_terms": "An ideal gas at 1 bar, of rigid rotors with PBE0-D3(BJ)'s unscaled harmonic vibrations. The entropy of modes under about 100 cm⁻¹ is damped by Grimme's formula. Only one conformer counts, so entropies and free energies of floppy molecules are rough. All the methods share these terms, and the spin–orbit shift.", "charges_and_bond_orders": "Intrinsic charges and spin populations come from the DFT code's own form of intrinsic atomic orbitals, and bond orders are Wiberg–Mayer indices in similar orbitals.", "spin_orbit_coupling": "Only degenerate radicals' first-order lowering is counted, from their PBE0 orbitals, or for a free atom from the DFT code's built-in PBE atom."}, "check_against_measurements": "On 30 measured exchange enthalpies (nearly all the mean, per ligand, of replacing all of a centre's halides, methyls or hydrides with HF or water), ωB97M-V is off by a mean of 5 kJ/mol (11%), and passes the marks that were set beforehand. Its changes between like molecules are 19% off, and 58 of the 58 clear ones have the right sign. The other methods' mean errors are PBE0-D3(BJ) 15% on 32, r²SCAN-D4 10% on 32, ωB97M(2) 9.7%, CCSD(T) 7.6%. Cases that the two ωB97M functionals were probably fitted to don't count for those.", "check_of_the_search": "Of 139 random reactions that were searched again, with 2.5 times the effort and other random starts, 0 of 263 species and 2 of 32 saddles came out over 4 kJ/mol lower. The largest fall in a barrier was 41 kJ/mol (13%). The reaction enthalpies moved by a mean of 0.1 kJ/mol (0.04%). That leaves out 1 whose repeat hadn't ended.", "products_less_reactants": {"enthalpy_at_298_K_kJ_per_mol": {"ωB97M-V": -156.3, "PBE0-D3(BJ)": -148.0, "r²SCAN-D4": -161.9, "ωB97M(2)": -156.4, "CCSD(T)": -158.3}, "agreement": "The 5 values agree on its sign. They span 14 kJ/mol, or 9% of ωB97M-V's.", "its_parts_kJ_per_mol": {"ωB97M-V electronic energy": -159.9, "spin–orbit shift": 0.0, "PBE0-D3(BJ) zero-point energy": 5.0, "heating to 298 K": -1.4}, "PBE0-D3(BJ)_entropy_at_298_K_J_per_mol_K": 2, "ωB97M-V_Gibbs_energy_at_1_bar_kJ_per_mol": {"298 K": -157, "500 K": -156, "700 K": -155}, "D3(BJ)_dispersion's_part_of_PBE0's_value_kJ_per_mol": 6.8}, "barrier": {"path": "One step, in the reactant's spin, in which one molecule of the co-reactant binds to the centre, and passes a hydrogen to the leaving ligand's donor atom. No other mechanism was searched, and one may be faster. Any complex of the two reactants isn't calculated here. Where a Lewis acid meets a base such as NH3 or H2O, the barrier from their complex can be higher by 100 kJ/mol or more.", "search": "It's the lowest found in 32 tries with the learned potential OrbMol-v2, refined in PBE0-D3(BJ). Only the potential's own saddle, which lies close by, was followed downhill to both sides.", "check_against_measurements": "This kind of step is unchecked, as the check had no such case. A check on 9 measured activation energies (of β-hydride elimination from alkyls of B, Al and Ga, and of the decay of SiH4, Si2H6 and GeH4) missed its marks, as only 5 gave a saddle in PBE0. With ωB97M-V added for such saddles, 9 of the same cases give one, and ωB97M-V is off by a mean of 10 kJ/mol (6.3%), and most on Si2H6, whose saddle lies under its products. Its changes between like molecules are 83% off, and too few are clear for a verdict.", "from_the_separate_reactants_to_the_saddle_without_tunnelling": {"enthalpy_at_298_K_kJ_per_mol": {"ωB97M-V": 126.2, "PBE0-D3(BJ)": 122.5, "r²SCAN-D4": 109.4, "ωB97M(2)": 134.6, "CCSD(T)": 139.8}, "agreement": "The 5 values agree on its sign. They span 30 kJ/mol, or 24% of ωB97M-V's.", "its_parts_kJ_per_mol": {"ωB97M-V electronic energy": 131.3, "spin–orbit shift": 0.0, "PBE0-D3(BJ) zero-point energy": 1.4, "heating to 298 K": -6.6}, "PBE0-D3(BJ)_entropy_at_298_K_J_per_mol_K": -155, "ωB97M-V_Gibbs_energy_at_1_bar_kJ_per_mol": {"298 K": 172, "500 K": 204, "700 K": 235}, "D3(BJ)_dispersion's_part_of_PBE0's_value_kJ_per_mol": -5.6}, "saddle_in_PBE0-D3(BJ)": {"imaginary_wavenumber_cm⁻¹": 834, "breaking": [{"bond": "F–H", "length_Å": 1.223, "order": 0.29}, {"bond": "Si–C", "length_Å": 2.134, "order": 0.4}], "forming": [{"bond": "C–H", "length_Å": 1.299, "order": 0.46}, {"bond": "Si–F", "length_Å": 2.046, "order": 0.23}], "moving_hydrogen's_intrinsic_charge_e": 0.34, "centre's_intrinsic_charge_e": 1.64, "atoms_Å": "Si 0.000 0.000 0.000; C 1.374 1.537 -0.552; H 1.538 1.196 -1.572; H 2.322 1.963 -0.197; H 0.648 2.347 -0.522; C 0.479 -1.739 -0.397; H 0.539 -2.326 0.519; H -0.240 -2.185 -1.084; H 1.468 -1.764 -0.858; C -1.792 1.469 -1.453; O -0.926 0.375 -1.316; H -1.243 2.392 -1.675; H -2.464 1.272 -2.290; H -2.387 1.626 -0.550; C -0.878 0.294 2.593; O -1.017 0.425 1.198; H -0.166 1.019 2.988; H -0.539 -0.704 2.875; H -1.858 0.474 3.037; F 1.517 -0.061 1.372; H 1.580 0.765 0.473"}}, "rates": {"method": "Transition-state theory for this one path, with no tunnelling or recrossing, for a free precursor molecule in 100 Pa of the co-reactant. It's capped where the step or its reverse would outrun the collisions of hard spheres 5 Å across. Where the two bind by over about 90 kJ/mol, most of the precursor can be held as their complex, and reacts more slowly than this. It's the forward rate alone, in the high-pressure limit, so a small molecule at a reactor's pressure can be far slower, and a surface far faster. The rates aren't checked against measurements, and an error of 10 kJ/mol changes one 8-fold at 300 °C. The methods share their entropies, whose error can be tenfold too, and isn't in the spread.", "200 °C": {"log10_of_the_rate_per_s": {"ωB97M-V": -12.0, "PBE0-D3(BJ)": -11.6, "r²SCAN-D4": -10.2, "ωB97M(2)": -12.9, "CCSD(T)": -13.5}, "spread_across_methods_in_powers_of_ten": 3.4, "in_ωB97M-V": {"set_by": "the saddle", "ΔH_kJ_per_mol": 125, "log10_of_the_prefactor_of_exp(−ΔH/RT)_per_s": 1.8}}, "300 °C": {"log10_of_the_rate_per_s": {"ωB97M-V": -9.5, "PBE0-D3(BJ)": -9.2, "r²SCAN-D4": -8.0, "ωB97M(2)": -10.3, "CCSD(T)": -10.8}, "spread_across_methods_in_powers_of_ten": 2.8, "in_ωB97M-V": {"set_by": "the saddle", "ΔH_kJ_per_mol": 125, "log10_of_the_prefactor_of_exp(−ΔH/RT)_per_s": 1.9}}, "400 °C": {"log10_of_the_rate_per_s": {"ωB97M-V": -7.7, "PBE0-D3(BJ)": -7.5, "r²SCAN-D4": -6.4, "ωB97M(2)": -8.4, "CCSD(T)": -8.8}, "spread_across_methods_in_powers_of_ten": 2.4, "in_ωB97M-V": {"set_by": "the saddle", "ΔH_kJ_per_mol": 125, "log10_of_the_prefactor_of_exp(−ΔH/RT)_per_s": 2.0}}}, "species": [{"species": "SiMe2(OMe)2", "name": "dimethoxydimethylsilane", "formula": "C4H12O2Si", "spin": "singlet", "starts_relaxed": {"by the learned potential": 32, "by DFT, until clearly higher": 1}, "in_PBE0-D3(BJ)": {"bonds_to_the_centre": [{"ligand": "Me", "count": 2, "distances_Å": {"Si–C": 1.856}, "bond_order": 0.85, "relaxed_force_constant_N_per_m": 302, "ligand's_intrinsic_charge_e": -0.31}, {"ligand": "OMe", "count": 2, "distances_Å": {"Si–O": 1.648}, "bond_order": 0.77, "relaxed_force_constant_N_per_m": 445, "ligand's_intrinsic_charge_e": -0.47}], "angles_degrees": {"C–Si–C": [114], "C–Si–O": [105, 112], "O–Si–O": [110]}, "centre's_charge_e": {"intrinsic": 1.55, "Bader": 3.07}, "dipole_moment_D": 0.25, "highest_filled_level_eV": -7.86, "orbital_gap_eV": 7.67, "zero_point_energy_kJ_per_mol": 418.0, "entropy_at_298_K_J_per_mol_K": 431, "strongest_harmonic_infrared_bands_[cm⁻¹,km/mol]": [[815, 130], [868, 127], [879, 180], [1143, 405], [1213, 152]], "atoms_Å": "Si 0.000 0.000 0.000; C 1.191 1.265 -0.651; H 1.466 1.048 -1.685; H 2.103 1.279 -0.051; H 0.757 2.267 -0.615; C 0.663 -1.733 -0.014; H 1.563 -1.812 0.599; H -0.076 -2.438 0.371; H 0.915 -2.040 -1.031; C -2.187 1.055 -1.149; O -1.375 -0.069 -0.906; H -1.691 1.773 -1.809; H -3.104 0.719 -1.636; H -2.456 1.569 -0.220; C -1.238 -0.191 2.376; O -0.358 0.506 1.527; H -0.808 -1.143 2.705; H -2.196 -0.396 1.887; H -1.425 0.423 3.258"}}, {"species": "HF", "name": "hydrogen fluoride", "formula": "HF", "smiles": "F", "spin": "singlet"}, {"species": "SiMeF(OMe)2", "name": "fluorodimethoxy(methyl)silane", "formula": "C3H9FO2Si", "spin": "singlet", "starts_relaxed": {"by the learned potential": 32, "by DFT, until clearly higher": 3}, "in_PBE0-D3(BJ)": {"bonds_to_the_centre": [{"ligand": "Me", "count": 1, "distances_Å": {"Si–C": 1.839}, "bond_order": 0.85, "relaxed_force_constant_N_per_m": 321, "ligand's_intrinsic_charge_e": -0.3}, {"ligand": "F", "count": 1, "distances_Å": {"Si–F": 1.603}, "bond_order": 0.64, "relaxed_force_constant_N_per_m": 490, "ligand's_intrinsic_charge_e": -0.57}, {"ligand": "OMe", "count": 1, "distances_Å": {"Si–O": 1.618}, "bond_order": 0.81, "relaxed_force_constant_N_per_m": 513, "ligand's_intrinsic_charge_e": -0.45}, {"ligand": "OMe", "count": 1, "distances_Å": {"Si–O": 1.629}, "bond_order": 0.78, "relaxed_force_constant_N_per_m": 484, "ligand's_intrinsic_charge_e": -0.46}], "angles_degrees": {"C–Si–F": [108], "C–Si–O": [109, 115], "F–Si–O": [107, 110], "O–Si–O": [108]}, "centre's_charge_e": {"intrinsic": 1.78, "Bader": 3.19}, "dipole_moment_D": 1.12, "highest_filled_level_eV": -8.39, "orbital_gap_eV": 8.18, "zero_point_energy_kJ_per_mol": 330.3, "entropy_at_298_K_J_per_mol_K": 420, "strongest_harmonic_infrared_bands_[cm⁻¹,km/mol]": [[834, 118], [879, 163], [908, 176], [1155, 444], [1220, 241]], "atoms_Å": "Si 0.000 0.000 0.000; C -0.095 -0.859 1.623; H -0.360 -1.908 1.488; H 0.865 -0.817 2.142; H -0.849 -0.393 2.259; F 1.122 -0.722 -0.890; C -1.765 0.535 -1.959; O -1.437 -0.093 -0.737; H -2.829 0.383 -2.141; H -1.562 1.608 -1.918; H -1.202 0.098 -2.788; C 1.698 2.052 0.426; O 0.415 1.572 0.091; H 1.943 1.834 1.470; H 2.468 1.614 -0.215; H 1.703 3.133 0.291"}}, {"species": "CH4", "name": "methane", "formula": "CH4", "smiles": "C", "spin": "singlet"}], "run_times": ["search over shapes, conformers and spins, with the learned potential OrbMol-v2, 4 runs (2 to 19 atoms): 10 to 67 s each on 4 vCPUs (AMD EPYC).", "PBE0-D3(BJ) relaxations and vibrations, in the DFT code, 2 runs (16 to 19 atoms): 35 to 43 s each on 8 vCPUs (AMD EPYC).", "single points in four functionals, with PBE0's charges and bond orders, in the DFT code, 3 runs (16 to 21 atoms): 39 to 121 s each on 8 vCPUs (AMD EPYC).", "PBE0-D3(BJ) relaxations and vibrations, in the DFT code, 2 runs (2 to 5 atoms): 4 to 7 s each on 4 vCPUs (AMD EPYC).", "single points in four functionals, with PBE0's charges and bond orders, in the DFT code, 2 runs (2 to 5 atoms): 9 to 14 s each on 4 vCPUs (AMD EPYC).", "CCSD(T) in a triple-zeta basis, and MP2 in a quadruple-zeta one, in the DFT code, 3 runs (16 to 21 atoms): 78 to 424 s each on 16 vCPUs (AMD EPYC).", "CCSD(T) in a triple-zeta basis, and MP2 in a quadruple-zeta one, in the DFT code, 2 runs (2 to 5 atoms): 3 to 5 s each on 4 vCPUs (AMD EPYC).", "search for the saddle point, with the learned potential OrbMol-v2 (21 atoms): 481 s on 4 vCPUs (AMD EPYC).", "PBE0-D3(BJ) saddle search and vibrations, in the DFT code (21 atoms): 109 s on 8 vCPUs (AMD EPYC)."]}